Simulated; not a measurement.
{"formula": "Sr3O2(SO4)", "space_group": "Cmc2_1", "property": "orbital make-up of the electronic states", "method": {"name": "r²SCAN, with Löwdin's projections of the states", "program": "our DFT code", "known_error": "In our tests on 61 crystals, our DFT code and VASP agreed within 0.05 eV on a centre and 1 point on a share nine times in ten, but another choice of orbitals often changes a share by 10 to 60% of itself, and typically moves a centre by 0.1 eV, or by 0.3 for an early metal's d and 0.7 for a metal's p."}, "notes": ["Our DFT code projects the states on free atoms' orbitals, made orthogonal by Löwdin's method, and our own script averages over energy, so counts and shares are approximate.", "A shell's centre is the mean energy of the middle 80% of its filled states, over all its element's atoms, and its marks are the means around their 10% and 90% points. Its count includes its share of the bonds, so a formally empty shell has one too.", "What a shell has below the lowest energy that is counted, as in the 2s bands of N, O and F, is left out, so its count can be short.", "Energies are from the valence-band top, and states are counted down to −12 eV. A shell may have gaps between its marks, so its centre is a mean and needn't be a level. Weight in a distant band can pull a mark far out, and the centre too.", "The shares of the highest filled and the lowest empty state are means over any states that are degenerate with them. Those within 0.3 eV can differ, since a flatter band nearby can outweigh that state.", "The empty d shell of Sr is projected on for the shares, and not for the counts.", "The d shell of Sr is wide enough to take in part of the neighbours' states, so its weight in the filled states can be too high.", "The remaining notes are on the crystal's structure and ground state.", "The gap in r²SCAN is typically 20 to 30% too narrow, by our tests."], "caution": "Some of these results are doubtful; see the notes after them.", "structure": {"cell": {"a": 9.627, "b": 11.678, "c": 6.05}, "sites": [["Sr", "4a", 0, 0.0882, 0], ["Sr", "8b", 0.2131, 0.3976, 0.002], ["S", "4a", 0, 0.3252, 0.5039], ["O", "4a", 0, 0.2951, 0.7445], ["O", "4a", 0, 0.4517, 0.4792], ["O", "8b", 0.1255, 0.2773, 0.3954], ["O", "8b", 0.163, 0.0012, 0.25]], "relaxed_in": "r²SCAN", "starting_structure": "a calculated one from the Alexandria database"}, "values": {"filled_shells": {"S 3p": {"electrons_per_atom": 1.2, "centre_eV": -8.51, "lower_mark_eV": -8.7, "upper_mark_eV": -6.9}, "O 2p": {"electrons_per_atom": 5.1, "centre_eV": -3.57, "lower_mark_eV": -8.0, "upper_mark_eV": -0.7}}, "shares_within_0.3_eV_of_the_valence_band_top_percent": {"O 2p": 92, "Sr 4d": 5, "the rest": 3}, "shares_within_0.3_eV_of_the_conduction_band_bottom_percent": {"Sr 4d": 6, "O 2p": 3, "the rest": 91}, "shares_of_the_highest_filled_state_percent": {"O 2p": 94, "Sr 4d": 3, "the rest": 3}, "shares_of_the_lowest_empty_state_percent": {"Sr 4d": 5, "O 2p": 1, "the rest": 94}}, "ground_state": {"method": "r²SCAN", "program": "our DFT code", "energy_above_hull_meV_per_atom": 110, "magnetic_order": "none"}, "notes_on_the_results": {"notes": ["The rest of the states lies in shells that aren't named, such as most elements' outer s, or in no orbital, as between the atoms. At the conduction-band bottom it is so large that the named shells are a poor description. Most metals' empty p shells aren't projected on, so their neighbours' counts and shares take in part of that weight."]}, "run_times": {"this_property": ["Our DFT code, r²SCAN single point with density of states, 2 runs (20 atoms, 4×4×4 k-mesh, 576-point k-mesh for the density of states): 50 to 53 s each on 16 vCPUs (AMD EPYC).", "Of these, the runs added for the analysis of the shells (methods run: r²SCAN) used 13 vCPU-minutes.", "Of these, the runs added for the analysis of the band edges (methods run: r²SCAN) used 14 vCPU-minutes.", "A calculation may also rest on runs that weren't added for it."]}}